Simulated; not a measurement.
{"formula": "ZnS", "space_group": "P3m1", "property": "relaxed structure and formation energy", "method": {"name": "r²SCAN", "program": "dft", "known_error": "On compounds other than oxides and halides in our tests, it missed measured formation enthalpies by 0.06 eV per atom and volumes by 1.6% on average. Its competing phases and elements may have used any of our builds. Put on one zero, their energies agreed within 0.13 meV per atom in nine of ten, but about one magnetic run in fifty ended in another state."}, "notes": ["A learned potential took the relaxation's first steps, and DFT finished it. No distortion of lower symmetry was looked for, except any that an order of spins or orbitals brings, so the crystal may be unstable against one.", "The hull is built from a list of measured and predicted phases of these elements, in the same method. Most of those were relaxed by a learned potential and then loosely by DFT, which in a few left the potential's cell as it was.", "A label such as Zn1 counts that element's sites, in the structure's order.", "The formation energy is relative to hcp Zn and orthorhombic S₈.", "The gap in r²SCAN is typically 20 to 30% too narrow, by our tests."], "values": {"formation_energy_eV_per_atom": -0.981, "energy_above_hull_meV_per_atom": 0, "cohesive_energy_eV_per_atom": 3.19, "band_gap_eV": 2.72, "gap_is_direct": true, "least_direct_gap_eV": 2.72, "density_g_per_cm3": 4.13, "volume_Å3_per_atom": 19.57, "magnetic_order": "none", "dimensions_of_bonding": 3, "is_polar": true, "nearest_neighbours_Å": {"Zn–S": 2.33}, "neighbours": {"Zn1, Zn2, Zn3, Zn4, Zn5, Zn6, Zn7, Zn8, Zn9, Zn10, Zn11, Zn12, Zn13, Zn14, Zn15, Zn16, Zn17 and Zn18": "4 S at 2.33 to 2.34 Å [ZnS₄ tetrahedron]", "S1, S2, S3, S4, S5, S6, S7, S8, S9, S10, S11, S12, S13, S14, S15, S16, S17 and S18": "4 Zn at 2.33 to 2.34 Å"}, "shortest_distances_of_other_pairs_Å": {"Zn–Zn": 3.81}, "lowest_mixture_of_other_formulas": [{"formula": "ZnS2", "space_group": "Pa-3", "share_of_atoms": 0.75, "formation_energy_eV_per_atom": -0.51, "structure_is_from": "the Materials Project"}, {"formula": "Zn", "share_of_atoms": 0.25}], "energy_above_that_mixture_meV_per_atom": -599}, "measured": ["Measured on ZnS (cubic, F-43m): band gap 3.8 eV (single crystal).", "Measured on ZnS (zincblende, F-43m): band gap 3.7 eV (300 K).", "Measured on ZnS (sphalerite, F-43m): band gap 3.6 eV.", "Measured on ZnS (sphalerite, F-43m): band gap 3.8 eV (p-type).", "Measured on ZnS (phase not stated): band gap 3.54 eV (298 K).", "Measured on ZnS (cubic, F-43m): band gap 3.68 eV (298 K).", "Measured on ZnS (phase not stated): cohesive energy 3.16 eV per atom.", "Measured on ZnS (phase not stated): cohesive energy 145 kcal/mol (thermochemical cycle).", "Measured on ZnS (phase not stated): cohesive energy 3.18 eV per atom (bulk 3D crystal).", "Measured on ZnS (α (hexagonal), P63mc): density 4.09 g/cm³ (theoretical density).", "Measured on ZnS (wurtzite, P63mc): density 4 g/cm³.", "Measured on ZnS (phase not stated): density 4.04 g/cm³.", "Measured on ZnS (zincblende, F-43m): formation enthalpy -206 kJ/mol (298.15 K).", "Measured on ZnS (phase not stated): formation enthalpy -205.6 kJ/mol (298 K).", "Measured on ZnS (phase not stated): formation enthalpy -48.5 kcal/mol (298 K).", "Measured on ZnS (P63mc): volume 19.81 Å³/atom (diffraction).", "Measured on ZnS (4-layer polytype, P63mc): volume 19.81 Å³/atom (diffraction).", "Measured on ZnS (8-layer polytype, P63mc): volume 19.71 Å³/atom (diffraction)."], "structure": {"cell": {"a": 3.81, "c": 56.043}, "sites": [["Zn", "1a", 0, 0, 0], ["Zn", "1a", 0, 0, 0.1112], ["Zn", "1a", 0, 0, 0.2778], ["Zn", "1a", 0, 0, 0.389], ["Zn", "1a", 0, 0, 0.5555], ["Zn", "1a", 0, 0, 0.6667], ["Zn", "1a", 0, 0, 0.8334], ["Zn", "1b", "1/3", "2/3", 0.0556], ["Zn", "1b", "1/3", "2/3", 0.2222], ["Zn", "1b", "1/3", "2/3", 0.4445], ["Zn", "1b", "1/3", "2/3", 0.6111], ["Zn", "1b", "1/3", "2/3", 0.7778], ["Zn", "1b", "1/3", "2/3", 0.889], ["Zn", "1c", "2/3", "1/3", 0.1667], ["Zn", "1c", "2/3", "1/3", 0.3334], ["Zn", "1c", "2/3", "1/3", 0.5], ["Zn", "1c", "2/3", "1/3", 0.7222], ["Zn", "1c", "2/3", "1/3", 0.9445], ["S", "1a", 0, 0, 0.0416], ["S", "1a", 0, 0, 0.1528], ["S", "1a", 0, 0, 0.3194], ["S", "1a", 0, 0, 0.4306], ["S", "1a", 0, 0, 0.5972], ["S", "1a", 0, 0, 0.7084], ["S", "1a", 0, 0, 0.8751], ["S", "1b", "1/3", "2/3", 0.0973], ["S", "1b", "1/3", "2/3", 0.2639], ["S", "1b", "1/3", "2/3", 0.4861], ["S", "1b", "1/3", "2/3", 0.6528], ["S", "1b", "1/3", "2/3", 0.8194], ["S", "1b", "1/3", "2/3", 0.9306], ["S", "1c", "2/3", "1/3", 0.2084], ["S", "1c", "2/3", "1/3", 0.3751], ["S", "1c", "2/3", "1/3", 0.5416], ["S", "1c", "2/3", "1/3", 0.7639], ["S", "1c", "2/3", "1/3", 0.9861]], "relaxed_in": "r²SCAN", "before_relaxation": {"source": "a calculated one from the Materials Project", "space_group": "P3m1", "cell": {"a": 3.808, "c": 56.036}, "sites": [["Zn", "1a", 0, 0, 0], ["Zn", "1a", 0, 0, 0.1112], ["Zn", "1a", 0, 0, 0.2777], ["Zn", "1a", 0, 0, 0.389], ["Zn", "1a", 0, 0, 0.5556], ["Zn", "1a", 0, 0, 0.6667], ["Zn", "1a", 0, 0, 0.8334], ["Zn", "1b", "1/3", "2/3", 0.0556], ["Zn", "1b", "1/3", "2/3", 0.2222], ["Zn", "1b", "1/3", "2/3", 0.4445], ["Zn", "1b", "1/3", "2/3", 0.6111], ["Zn", "1b", "1/3", "2/3", 0.7778], ["Zn", "1b", "1/3", "2/3", 0.889], ["Zn", "1c", "2/3", "1/3", 0.1667], ["Zn", "1c", "2/3", "1/3", 0.3334], ["Zn", "1c", "2/3", "1/3", 0.5], ["Zn", "1c", "2/3", "1/3", 0.7223], ["Zn", "1c", "2/3", "1/3", 0.9445], ["S", "1a", 0, 0, 0.0416], ["S", "1a", 0, 0, 0.1528], ["S", "1a", 0, 0, 0.3194], ["S", "1a", 0, 0, 0.4306], ["S", "1a", 0, 0, 0.5972], ["S", "1a", 0, 0, 0.7083], ["S", "1a", 0, 0, 0.875], ["S", "1b", "1/3", "2/3", 0.0973], ["S", "1b", "1/3", "2/3", 0.2638], ["S", "1b", "1/3", "2/3", 0.4861], ["S", "1b", "1/3", "2/3", 0.6528], ["S", "1b", "1/3", "2/3", 0.8194], ["S", "1b", "1/3", "2/3", 0.9306], ["S", "1c", "2/3", "1/3", 0.2083], ["S", "1c", "2/3", "1/3", 0.3751], ["S", "1c", "2/3", "1/3", 0.5417], ["S", "1c", "2/3", "1/3", 0.7639], ["S", "1c", "2/3", "1/3", 0.9861]]}}, "notes_on_the_results": {"notes": ["Through its 4 S, each Zn shares corners with 12 Zn (Zn–S–Zn 109 to 110°).", "Another structure of this formula, a measured one (COD 9000107) in space group F-43m, lies 1 meV per atom below the crystal, which counts as a tie, and has nearly the same volume.", "No moments survive from a start with parallel spins.", "The band gap is direct, at Γ."]}, "run_times": {"relaxation_and_ground_state": ["The learned potential PET-MAD, first guess at the structure, which DFT may not use (36 atoms): 11 s on 4 vCPUs (Intel Xeon).", "r²SCAN single point, 2 runs (36 atoms): 17 s (100 k-points) and 19 s (36 k-points, spin-polarised) on 16 vCPUs (AMD EPYC).", "r²SCAN relaxation (36 atoms, 36 k-points, 4 steps): 16 s on 16 vCPUs (AMD EPYC).", "r²SCAN single point with band energies, 2 runs (36 atoms, 36 k-points): 15 s (bands at 8 k-points) and 28 s (bands at 28 k-points) on 16 vCPUs (AMD EPYC).", "Together these used 26 vCPU-minutes."]}}